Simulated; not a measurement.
{"formula": "ZrPd5Ge", "space_group": "P4/mmm", "property": "plasma frequency and Fermi velocity", "method": {"name": "r²SCAN", "program": "The DFT code and BoltzTraP2 26.3.1", "known_error": "In our tests on 28 metals, its plasma frequencies missed the measured ones by 13% in the median and were mostly too high, most of all in the magnets Fe and FeSn, at 1.7 and 2.6 times the measured."}, "notes": ["BoltzTraP2 interpolated the bands from 180 irreducible k-points. The sums over the Fermi surface are at 300 K, without spin–orbit coupling. The plasma frequency is Drude's, unscreened. All electrons are taken to have one mean free path λ, which isn't calculated. Correlations that make electrons heavier are left out."], "structure": {"cell": {"a": 4.023, "c": 6.977}, "sites": [["Zr", "1a", 0, 0, 0], ["Pd", "1c", 0.5, 0.5, 0], ["Pd", "4i", 0, 0.5, 0.2834], ["Ge", "1d", 0.5, 0.5, 0.5]], "relaxed_in": "r²SCAN", "starting_structure": "a calculated one from the Alexandria database"}, "values": {"plasma_frequency_eV": 2.87, "rms_fermi_velocity_1e5_m_per_s": 4.5, "resistivity_times_mean_free_path_1e-16_ohm_m2": 34.3, "lowest_plasma_frequency_eV": 2.75, "highest_plasma_frequency_eV": 2.93, "resistivity_times_mean_free_path_along_best_axis_1e-16_ohm_m2": 31.8, "resistivity_times_mean_free_path_along_worst_axis_1e-16_ohm_m2": 40.8}, "ground_state": {"method": "r²SCAN", "program": "dft", "energy_above_hull_meV_per_atom": 0, "magnetic_order": "none"}, "notes_on_the_results": {"notes": ["The plasma frequency is 2.93 eV in the ab plane and 2.75 along c, with a root mean square of 2.87. On their own k-mesh, these sums have 0.25 states per eV and atom at the Fermi level.", "The resistivity times λ is 31.8 × 10⁻¹⁶ Ω m² in the ab plane and 40.8 along c, with a harmonic mean of 34.3."]}, "run_times": {"this_property": ["r²SCAN single point with band energies, 2 runs (7 atoms, 384 k-points): 15 s (bands at 75 k-points) and 17 s (bands at 180 k-points) on 4 vCPUs (AMD EPYC).", "r²SCAN single point with band energies (7 atoms, 384 k-points, bands at 320 k-points): 15 s on 16 vCPUs (AMD EPYC).", "BoltzTraP2, band interpolation and Boltzmann transport, 2 runs (7 atoms, 3 bands): 9 s (180 irreducible k-points) and 11 s (75 irreducible k-points) on 4 vCPUs (AMD EPYC).", "Together these used 7.5 vCPU-minutes."]}}